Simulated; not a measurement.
{"formula": "SrLaAgSe3", "space_group": "Cmcm", "property": "refractive index and optical absorption", "method": {"name": "r²SCAN+rVV10 by independent particles, moved to HSE06's gap, without excitons, local fields, phonons or spin–orbit coupling", "program": "dft", "known_error": "In our tests on 54 crystals with direct gaps over 1.2 eV, it missed the refractive index measured below the gap by 3% on average, while Abbe numbers were about a quarter too high, and absorption near the edge was often only half the measured."}, "notes": ["r²SCAN+rVV10 misplaces the f levels of La, so the transitions from or to them are unreliable.", "The onsets share the error of HSE06's gap. In our tests on 80 compounds of Cu or Ag, HSE06 missed the measured gap by 0.35 eV on average, and was usually too narrow.", "Coordinates of k are in the reciprocal axes of the conventional cell.", "The remaining notes are on the crystal's structure and ground state.", "r²SCAN+rVV10 puts Cu's and Ag's filled d levels too high, so such a compound's gap is typically 0.6 to 1.1 eV too narrow, and can close."], "caution": "Some of these results are doubtful; see the notes after them.", "values": {"refractive_index_at_long_wavelengths": 2.56, "electronic_permittivity": 6.53, "refractive_index_at_589_nm": 2.77, "refractive_index_at_589_nm_by_polarisation": {"along a": 2.79, "along b": 2.76, "along c": 2.75}, "birefringence_at_long_wavelengths": 0.037, "birefringence_at_589_nm": 0.044, "abbe_number": null, "onset_of_direct_absorption_at_1_per_μm_eV": 2.74, "onset_above_band_gap_eV": 0.46, "onset_of_direct_absorption_at_10_per_μm_eV": 3.38, "direct_absorption_at_589_nm_per_μm": 0, "efficiency_of_an_ideal_solar_cell_0.5_μm_thick_by_direct_absorption_percent": 7.0}, "structure": {"cell": {"a": 4.274, "b": 13.797, "c": 11.077}, "sites": [["Ag", "4c", 0, 0.4755, 0.25], ["Sr", "4c", 0, 0.7544, 0.25], ["La", "4a", 0, 0, 0], ["Se", "4c", 0, 0.0913, 0.25], ["Se", "8f", 0, 0.355, 0.067]], "relaxed_in": "r²SCAN+rVV10", "starting_structure": "a calculated one from the Alexandria database"}, "ground_state": {"method": "r²SCAN+rVV10", "program": "dft", "energy_above_hull_meV_per_atom": 19, "magnetic_order": "none"}, "notes_on_the_results": {"notes": ["Every transition is moved up by 0.41 eV, which makes the least direct gap 2.56 eV, as in HSE06. The band gap in HSE06 is 2.28 eV, and without phonons nothing is absorbed between the two.", "The transition across r²SCAN+rVV10's least direct gap, at a point near k = (0, 0.66, 0), is weak: its Kane energy 2|p|²/m is 0.12 eV, as a mean over polarisations (0.00 along a, 0.00 along b and 0.36 along c). The first transition at that point whose mean Kane energy is 1 eV or more lies 1.11 eV higher.", "Some polarisation reaches 1 per μm at 2.69 eV, and at 2.89 eV all of them do, a spread of 0.20 eV. By axis, it is first reached at 2.69 eV along a, 2.75 eV along b and 2.89 eV along c.", "Up to 10 eV, the mean ε₂, smoothed, has peaks of 10 at 4.0 eV and 8.6 at 5.4 eV.", "The mean index rises by 0.2165 from 656 to 486 nm, for an Abbe number of 8.2, which doesn't count, since the crystal absorbs at or near those wavelengths.", "Sunlight (AM1.5G) offers 9.2 mA/cm² above the band gap of 2.28 eV, of which a film 500 nm thick on a mirror, with no reflection at its front, absorbs 3.9 by direct transitions. With only the radiative loss of a perfect absorber with that gap, a film's efficiency would be 7.0%.", "Spin–orbit coupling, which is left out, narrows the band gap by 0.06 eV, and may move the onsets by as much."]}, "run_times": {"this_property": ["HSE06 single point with band energies (12 atoms, 48 k-points, bands at 2 k-points): 42 s on 16 vCPUs (AMD EPYC).", "r²SCAN+rVV10 single point with independent-particle optics, 2 runs (12 atoms, 81 k-points): 50 s (1 k-point for the optics, 56 empty bands) and 16 min (93 empty bands) on 4 vCPUs (AMD EPYC).", "Together these used 77 vCPU-minutes."]}}